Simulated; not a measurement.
{"formula": "WTe2", "space_group": "Pmn2_1", "property": "the optical frequencies, with the atoms that move in each", "method": {"name": "lattice dynamics at Γ, starting from the crystal as relaxed in r²SCAN+D3", "program": "our DFT code", "run_in": "r²SCAN+D3", "as_run": ["Our DFT code calculated the vibrations at Γ by perturbation theory in r²SCAN+D3, for the relaxed crystal."], "in_general": "The harmonic frequencies at the zone centre of the primitive cell are calculated in the ground state's own method and magnetic order, for a metal or an insulator. They leave out the longitudinal shift, anharmonicity and the rest of the zone, so they can't show that a crystal is stable. Against 15 or more crystals' measurements, r²SCAN's and HSE06's highest frequency was typically 2 or 3% off, more if soft. Our DFT code gives the force constants, or VASP the forces on displaced atoms, from which our own scripts take them. The scripts impose the crystal's symmetry and the acoustic sum rule, and find the modes."}, "notes": ["Our DFT code calculated the vibrations at Γ by perturbation theory in r²SCAN+D3, for the relaxed crystal."], "caution": "Some of these results are doubtful; see the notes after them.", "structure": {"cell": {"a": 3.498, "b": 6.275, "c": 14.269}, "sites": [["W", "2a", 0, 0.0534, 0], ["W", "2a", 0, 0.591, 0.4851], ["Te", "2a", 0, 0.1951, 0.3907], ["Te", "2a", 0, 0.3114, 0.8471], ["Te", "2a", 0, 0.6573, 0.0943], ["Te", "2a", 0, 0.8481, 0.6381]], "relaxed_in": "r²SCAN+D3", "starting_structure": "a calculated one from the Materials Project"}, "values": {"lowest_optical_vibration_at_Γ_in_cm⁻¹": 5, "highest_vibration_at_Γ_without_the_longitudinal_shift_in_cm⁻¹": 240}, "notes_on_the_results": {"notes": ["Optical vibrations at Γ in cm⁻¹, each with the element that has the largest share of its kinetic energy: 5 (58% Te), 23 (57% Te), 29 (55% Te), 81 (83% Te), 89 (84% Te), 90 (62% Te), 91 (62% Te), 113 (99% Te), 113 (100% Te), 116 (93% Te), 118 (84% Te), 118 (92% Te), 121 (82% Te), 127 (94% Te), 133 (93% Te), 134 (82% Te), 135 (93% Te), 137 (90% Te), 138 (79% Te), 157 (50% W), 157 (50% W), 161 (87% Te), 162 (61% W), 163 (62% W), 165 (85% Te), 174 (60% Te), 176 (62% Te), 213 (82% W), 213 (82% W), 216 (61% W), 218 (61% W), 240 (51% W), 240 (51% Te).", "The lowest frequency is too near zero to tell whether the crystal would distort, since for such a vibration a real one under 20 cm⁻¹ can't be told from an imaginary one.", "Each element's frequency in cm⁻¹, if one of its atoms moved in every primitive cell, all in step, with the other atoms held, as a root mean square over sites and directions: W 160 and Te 134. That leaves out the forces between an atom and its own copies, the nearest 3.5 Å away, so an atom that moved alone could be far faster. The root mean square of all the frequencies at Γ, with the three acoustic ones as zero, is 143 cm⁻¹."], "on_the_method": {"caveats": ["The lowest frequency is too near zero to tell whether the crystal would distort, since for such a vibration a real one under 20 cm⁻¹ can't be told from an imaginary one."]}}, "run_times": {"this_calculation": ["Our DFT code, r²SCAN+D3 DFPT Γ-point phonons with their ground state (12 atoms, 294 k-points): 36 min on 16 vCPUs (AMD EPYC)."]}}